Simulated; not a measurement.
{"material": "amorphous SiO₂/largely crystalline HfO₂ with an oxide layer of 75% Ba and 25% Lu", "family": "dipole layers between amorphous silica and largely crystalline hafnia", "design": {"dopant": "Ba", "codopant": "Lu", "share": 25}, "added_cations_1e14_per_cm2": {"Ba": 5.44, "Lu": 1.81}, "method": "Learned potentials made this structure. NEP89 quenched the two films, and PET-MAD relaxed them, and then, with every mass set to 25 u, melted the middle of the stack at 5000 K, held it at 3200 K for 4.5 ps, cooled it to 1400 K in 9 ps and then to 100 K, and relaxed it. r²SCAN at 500 eV (PAW, Γ point, dipole correction) then relaxed it for up to 12 steps, towards 0.12 eV/Å. Atoms tagged 0 stayed where the potentials put them, and those tagged 2 moved as one body. The undoped stacks' and crystalline oxides' values were calculated beforehand in the DFT code, with the same PAW files. A threshold shift is the vacuum step of a blank, which is the same stack with a layer of HfO₂, less this stack's.", "check_against_measurements": "This method missed its check: for six elements, differences between mean shifts were 0.32 V off, where 0.25 was allowed and predicting no change gives 0.44. That supports a large change's direction, and not its size. The other quantities are unchecked. No measured shift was compared for Ba. No measured shift was compared for Lu.", "limits": "There is no silicon channel, gate metal or fixed charge, and the layer was put at the interface by hand. The potentials have no explicit long-range electrostatics. PET-MAD's energies favour large dipoles more than r²SCAN's do, so it probably exaggerates differences between layers. The slab's free faces can set its gap. The melt's height is fixed by an assumed volume for each oxide, which the added thickness mostly repeats.", "note": "This is one small glass. Its step scatters from glass to glass by 0.6 to 1.2 V, depending on the layer, so only the mean of many is a prediction. A state's shares are as the DFT code divides it among the atoms, and another division would give other shares.", "zero_of_the_shifts": "The blank only adds HfO₂ to HfO₂, which should shift nothing, yet its vacuum step lies 0.26 ± 0.05 V from that of the stack with no layer, for an unknown cause. So the zero of these shifts is unsure by about that much, and those from the blank were mostly more negative than the measured ones.", "threshold_shift_of_all_cells_V": {"mean": -1.091, "standard_error": 0.083, "cells": 128, "mean_from_the_stack_with_no_layer": -0.827}, "r2SCAN": {"vacuum_step_hafnia_less_silica_eV": -1.253, "slab_gap_eV": 3.509, "highest_filled_state_shares": {"O": 0.94, "Si": 0.05, "Hf": 0.0, "Ba": 0.01, "Lu": 0.0}, "lowest_empty_state_shares": {"O": 0.4, "Si": 0.0, "Hf": 0.6, "Ba": 0.0, "Lu": 0.0}, "threshold_shift_V": -0.162, "largest_force_left_eV_per_angstrom": 0.096, "dopants": {"Ba": {"effective_coordination_number": 5.53, "oxygen_bond_angstrom": 2.721, "share_of_its_oxygens_on_Si": 0.6, "share_of_its_oxygens_on_Hf": 0.43}, "Lu": {"effective_coordination_number": 4.9, "oxygen_bond_angstrom": 2.176, "share_of_its_oxygens_on_Si": 0.36, "share_of_its_oxygens_on_Hf": 0.64}}, "Si_O_Si_bridges": 43, "oxygens_on_one_Si": 10, "O_O_bonds": 0}, "structure_from_the_learned_potentials": {"cell_angstrom": [10.5, 10.5, 29.0], "elements": "O O O O O Si Si O Si Si Si O Si Si O O O Si O Si Si O O Si Si Si O O O O O Si O O O O O O O O Si O O O Si O O O O O O O O Si O O O Si Si O Si Si Si O Si O Si O O O O O Hf O O O Hf O Hf O O O O O O O Hf O O O Hf Hf O O O O Hf O O O O O O Hf Hf O Hf O Hf O O Hf O O Hf Hf O O Hf O Hf O Hf O Hf O Hf O O Hf O Hf O O Hf O O O O O O O Hf Hf Ba O Ba O Ba O O Ba O Lu Ba O O Lu O Ba O", "tags": "10101100000011110010110100110001001100111010000101011100101101001011011021122222121211221221222121211111111222211122211221121112221212122121121111111111111111111", "positions_angstrom": [[8.466, 5.756, 12.509], [6.463, 9.793, 5.165], [1.493, 3.888, 14.873], [7.145, 3.904, 5.546], [5.84, 4.85, 12.475], [9.451, 0.791, 8.958], [5.062, 9.721, 6.003], [4.737, 3.018, 6.089], [2.286, 0.317, 6.082], [1.471, 7.931, 7.351], [6.609, 5.971, 8.438], [3.157, 4.156, 7.819], [2.054, 5.774, 11.65], [9.727, 5.059, 11.812], [1.4, 8.272, 8.952], [2.354, 4.443, 12.542], [5.326, 6.929, 8.063], [5.747, 4.28, 6.28], [2.881, 7.015, 12.306], [3.699, 2.698, 7.278], [1.408, 9.638, 9.848], [10.289, 3.828, 12.724], [3.79, 0.089, 5.446], [1.281, 3.402, 13.345], [8.681, 3.822, 6.114], [6.807, 9.943, 8.432], [10.38, 10.233, 9.756], [4.407, 9.065, 11.685], [4.597, 8.189, 5.893], [6.177, 4.528, 7.831], [0.676, 4.201, 8.458], [3.494, 1.557, 9.793], [8.748, 3.639, 7.733], [8.982, 10.395, 5.226], [0.462, 6.13, 11.748], [6.785, 5.686, 9.959], [1.889, 9.407, 6.794], [8.011, 6.479, 7.717], [9.71, 2.22, 9.665], [7.803, 0.648, 8.997], [2.169, 4.18, 9.102], [4.516, 2.015, 8.497], [2.385, 2.779, 9.881], [9.978, 0.842, 7.442], [9.97, 1.032, 5.826], [5.452, 10.163, 7.542], [8.366, 7.775, 5.403], [2.584, 0.216, 9.473], [2.732, 6.909, 7.099], [1.704, 9.198, 11.381], [0.962, 0.732, 5.218], [6.741, 10.046, 12.344], [1.613, 1.852, 13.099], [2.948, 8.681, 12.311], [9.45, 2.54, 5.466], [2.49, 1.681, 6.956], [6.508, 7.482, 11.929], [7.912, 9.303, 5.744], [7.707, 10.441, 13.672], [6.364, 9.191, 9.819], [9.066, 6.73, 6.458], [6.831, 6.086, 12.743], [4.341, 6.862, 6.754], [4.889, 5.607, 5.849], [6.032, 8.911, 11.413], [9.337, 5.275, 5.776], [9.751, 3.701, 9.014], [4.458, 1.561, 11.037], [0.046, 7.358, 6.788], [2.42, 5.434, 10.098], [9.323, 4.588, 10.302], [7.828, 9.237, 7.378], [9.505, 9.386, 22.295], [8.219, 4.083, 18.609], [3.081, 1.504, 15.847], [0.118, 0.636, 22.016], [6.837, 7.635, 23.386], [5.685, 2.386, 23.825], [4.246, 2.384, 22.306], [2.877, 9.377, 23.768], [5.343, 3.246, 15.482], [0.433, 5.886, 23.831], [0.009, 3.758, 17.432], [5.686, 5.889, 23.825], [0.064, 7.61, 18.676], [5.189, 3.913, 18.531], [6.838, 4.136, 23.391], [2.876, 5.88, 23.779], [0.99, 0.941, 17.923], [0.119, 4.134, 22.019], [9.503, 2.386, 22.298], [1.709, 7.442, 19.774], [2.84, 0.634, 21.82], [5.366, 4.134, 22.01], [2.877, 2.376, 23.784], [3.136, 7.486, 18.484], [9.504, 5.886, 22.294], [1.481, 2.864, 19.802], [0.434, 2.383, 23.835], [9.433, 5.851, 20.217], [3.977, 2.281, 20.258], [3.608, 0.725, 18.375], [9.291, 9.451, 20.139], [1.287, 2.551, 16.468], [10.278, 4.078, 19.338], [4.363, 9.38, 20.219], [8.297, 0.802, 19.706], [5.367, 7.632, 22.0], [4.248, 5.882, 22.305], [2.843, 7.622, 21.82], [8.124, 2.389, 23.763], [8.586, 7.554, 19.509], [6.793, 9.836, 19.417], [4.237, 5.84, 20.21], [1.586, 7.631, 23.405], [1.584, 4.131, 23.411], [8.093, 4.136, 21.806], [9.255, 9.95, 13.453], [10.406, 9.618, 17.903], [8.093, 0.64, 21.806], [6.834, 0.636, 23.389], [8.797, 0.447, 17.795], [2.104, 0.957, 19.649], [8.125, 9.386, 23.756], [3.148, 4.146, 19.538], [6.72, 2.107, 19.985], [5.273, 0.687, 19.535], [2.841, 4.123, 21.827], [0.435, 9.383, 23.832], [4.25, 9.382, 22.297], [9.513, 2.334, 20.213], [1.586, 0.632, 23.407], [2.854, 3.592, 17.588], [0.121, 7.636, 22.011], [5.017, 7.653, 19.29], [5.686, 9.386, 23.819], [8.125, 5.89, 23.758], [1.44, 9.53, 19.518], [8.095, 7.634, 21.804], [6.777, 6.495, 19.495], [1.5, 5.409, 19.613], [5.364, 0.636, 22.004], [6.722, 4.28, 19.723], [4.477, 2.466, 17.001], [4.576, 1.337, 13.513], [8.493, 8.27, 17.596], [8.975, 7.537, 14.977], [5.931, 1.098, 17.532], [6.495, 3.313, 10.47], [7.196, 9.579, 14.985], [7.366, 1.487, 13.899], [4.375, 5.349, 14.582], [2.698, 9.363, 13.751], [0.638, 0.148, 14.111], [8.156, 2.79, 16.005], [0.516, 9.265, 16.062], [6.763, 6.424, 14.332], [6.977, 9.694, 17.093], [5.407, 8.322, 17.494], [3.164, 9.368, 16.534], [10.43, 1.618, 15.374]]}, "structure_after_r2SCAN": {"cell_angstrom": [10.5, 10.5, 29.0], "elements": "O O O O O Si Si O Si Si Si O Si Si O O O Si O Si Si O O Si Si Si O O O O O Si O O O O O O O O Si O O O Si O O O O O O O O Si O O O Si Si O Si Si Si O Si O Si O O O O O Hf O O O Hf O Hf O O O O O O O Hf O O O Hf Hf O O O O Hf O O O O O O Hf Hf O Hf O Hf O O Hf O O Hf Hf O O Hf O Hf O Hf O Hf O Hf O O Hf O Hf O O Hf O O O O O O O Hf Hf Ba O Ba O Ba O O Ba O Lu Ba O O Lu O Ba O", "tags": "10101100000011110010110100110001001100111010000101011100101101001011011021122222121211221221222121211111111222211122211221121112221212122121121111111111111111111", "positions_angstrom": [[8.414, 5.737, 12.465], [6.463, 9.793, 5.165], [1.482, 3.867, 14.703], [7.145, 3.904, 5.546], [5.777, 4.836, 12.395], [9.438, 0.8, 8.957], [5.062, 9.721, 6.003], [4.737, 3.018, 6.089], [2.286, 0.317, 6.082], [1.471, 7.931, 7.351], [6.609, 5.971, 8.438], [3.157, 4.156, 7.819], [2.003, 5.805, 11.563], [9.686, 5.086, 11.741], [1.395, 8.279, 8.945], [2.32, 4.455, 12.405], [5.326, 6.929, 8.063], [5.747, 4.28, 6.28], [2.833, 7.019, 12.26], [3.699, 2.698, 7.278], [1.381, 9.652, 9.821], [10.263, 3.834, 12.6], [3.79, 0.089, 5.446], [1.26, 3.393, 13.178], [8.681, 3.822, 6.114], [6.807, 9.943, 8.432], [10.352, 10.227, 9.743], [4.362, 9.025, 11.56], [4.597, 8.189, 5.893], [6.177, 4.528, 7.831], [0.676, 4.201, 8.458], [3.478, 1.56, 9.777], [8.748, 3.639, 7.733], [8.982, 10.395, 5.226], [0.414, 6.166, 11.67], [6.789, 5.692, 9.958], [1.889, 9.407, 6.794], [8.011, 6.479, 7.717], [9.71, 2.227, 9.661], [7.792, 0.648, 9.002], [2.167, 4.191, 9.087], [4.516, 2.015, 8.497], [2.399, 2.805, 9.881], [9.978, 0.842, 7.442], [9.97, 1.032, 5.826], [5.452, 10.163, 7.542], [8.366, 7.775, 5.403], [2.547, 0.236, 9.446], [2.732, 6.909, 7.099], [1.659, 9.213, 11.358], [0.962, 0.732, 5.218], [6.676, 10.083, 12.148], [1.592, 1.854, 12.887], [2.928, 8.675, 12.237], [9.45, 2.54, 5.466], [2.49, 1.681, 6.956], [6.485, 7.488, 11.909], [7.912, 9.303, 5.744], [7.649, 10.554, 13.418], [6.356, 9.109, 9.743], [9.066, 6.73, 6.458], [6.768, 6.062, 12.67], [4.341, 6.862, 6.754], [4.889, 5.607, 5.849], [5.987, 8.883, 11.32], [9.337, 5.275, 5.776], [9.75, 3.702, 9.001], [4.457, 1.526, 11.003], [0.046, 7.358, 6.788], [2.406, 5.494, 10.021], [9.283, 4.622, 10.24], [7.828, 9.237, 7.378], [9.225, 9.376, 22.012], [7.979, 4.05, 18.291], [2.873, 1.478, 15.664], [-0.162, 0.626, 21.733], [6.556, 7.625, 23.103], [5.405, 2.376, 23.542], [3.965, 2.374, 22.023], [2.597, 9.367, 23.485], [5.169, 3.202, 15.266], [0.153, 5.876, 23.548], [-0.197, 3.781, 17.159], [5.405, 5.879, 23.542], [-0.165, 7.604, 18.42], [4.965, 3.917, 18.305], [6.557, 4.126, 23.108], [2.596, 5.87, 23.496], [0.739, 0.928, 17.683], [-0.162, 4.124, 21.736], [9.222, 2.376, 22.015], [1.487, 7.438, 19.513], [2.56, 0.624, 21.537], [5.085, 4.124, 21.727], [2.596, 2.366, 23.501], [2.902, 7.48, 18.212], [9.224, 5.876, 22.011], [1.226, 2.868, 19.508], [0.153, 2.373, 23.552], [9.155, 5.83, 19.931], [3.72, 2.277, 19.985], [3.355, 0.707, 18.159], [9.044, 9.457, 19.855], [1.102, 2.547, 16.262], [10.051, 4.081, 19.059], [4.115, 9.352, 19.945], [8.052, 0.803, 19.422], [5.086, 7.622, 21.717], [3.968, 5.872, 22.022], [2.563, 7.612, 21.537], [7.844, 2.38, 23.48], [8.35, 7.553, 19.22], [6.548, 9.816, 19.155], [3.963, 5.859, 19.94], [1.305, 7.621, 23.122], [1.303, 4.121, 23.128], [7.813, 4.126, 21.523], [9.177, 10.009, 13.209], [10.169, 9.614, 17.65], [7.813, 0.63, 21.523], [6.554, 0.626, 23.106], [8.556, 0.453, 17.515], [1.842, 0.954, 19.405], [7.844, 9.376, 23.473], [2.909, 4.152, 19.277], [6.474, 2.093, 19.716], [5.027, 0.665, 19.293], [2.56, 4.114, 21.544], [0.154, 9.374, 23.55], [3.97, 9.372, 22.014], [9.261, 2.329, 19.931], [1.305, 0.622, 23.124], [2.647, 3.619, 17.337], [-0.159, 7.626, 21.728], [4.792, 7.638, 19.014], [5.405, 9.376, 23.536], [7.845, 5.88, 23.475], [1.195, 9.518, 19.284], [7.815, 7.624, 21.521], [6.543, 6.48, 19.195], [1.246, 5.411, 19.334], [5.083, 0.626, 21.721], [6.534, 4.262, 19.457], [4.27, 2.474, 16.785], [4.498, 1.252, 13.439], [8.29, 8.291, 17.319], [8.854, 7.652, 14.713], [5.675, 1.063, 17.285], [6.503, 3.264, 10.509], [7.087, 9.749, 14.746], [7.338, 1.617, 13.54], [4.263, 5.374, 14.454], [2.708, 9.368, 13.67], [0.559, 0.177, 13.897], [7.989, 2.838, 15.731], [0.313, 9.293, 15.809], [6.679, 6.389, 14.258], [6.755, 9.699, 16.839], [5.197, 8.298, 17.222], [2.947, 9.358, 16.346], [10.286, 1.663, 15.085]]}, "run_times": ["melt and quench of 2 cells with the learned potential PET-MAD, 64 runs (161 atoms): 1,954 to 5,116 s each on 4 vCPUs (AMD EPYC, Intel Xeon).", "r²SCAN relaxation, 128 runs (161 atoms): 110 to 1,022 s each on 16 vCPUs (AMD EPYC, Intel Xeon).", "HSE06 single point, 4 runs (161 atoms): 421 to 685 s each on 16 vCPUs (AMD EPYC, Intel Xeon)."]}